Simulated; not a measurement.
{"formula": "SrSc2Se4", "space_group": "Pnma", "property": "surface energy and band edges", "of": {"face": "(0 0 1)", "termination": "Se, with Sr at 0.66 Å beneath it as cut"}, "method": {"name": "r²SCAN+rVV10 on a slab, with HSE06 for the band edges that are marked so", "program": "dft", "known_error": "In our tests on ten faces, ionisation energies were on average 0.4 eV off in HSE06 and 0.8 in r²SCAN, and up to 1.1 and 1.7 too low (MgO), and seven faces' affinities 0.3 and 0.4 eV off on average, and up to 0.9 and 1.2; the surface energy is untested."}, "notes": ["The cut breaks 12.5 Sr–Se (3.17 to 3.28 Å) and 4.2 Sc–Se (2.71 Å) bonds per nm², for the two new faces together.", "The slab is bare and stoichiometric. A learned potential (PET-OMat) chose its cut and starting positions, from which r²SCAN+rVV10 relaxed it, with its middle held. A reconstruction may have been missed.", "The remaining notes are on the crystal's structure and ground state.", "The gap in r²SCAN+rVV10 is typically 20 to 30% too narrow, by our tests."], "values": {"surface_energy_J_per_m2": 0.84, "ionisation_energy_eV": 5.45, "electron_affinity_eV": 4.16, "ionisation_energy_hse06_eV": 5.7, "electron_affinity_hse06_eV": 3.9, "gap_at_face_eV": 1.29, "tensile_surface_stress_averaged_over_directions_N_per_m": 0.3, "outer_atoms_move_out_from_slab_middle_A": {"Se": 0.03}}, "structure": {"cell": {"a": 12.181, "b": 3.941, "c": 14.275}, "sites": [["Sr", "4c", 0.238, 0.25, 0.1691], ["Sc", "4c", 0.0574, 0.25, 0.3901], ["Sc", "4c", 0.0819, 0.25, 0.9031], ["Se", "4c", 0.0899, 0.25, 0.5747], ["Se", "4c", 0.2969, 0.25, 0.8406], ["Se", "4c", 0.3759, 0.25, 0.5287], ["Se", "4c", 0.4709, 0.25, 0.2846]], "relaxed_in": "r²SCAN+rVV10", "starting_structure": "a calculated one from the Alexandria database", "slab": {"atoms": 56, "thickness_A": 28.6, "surface_cell": {"a": 3.94, "b": 12.18, "gamma": 90.0}}}, "ground_state": {"method": "r²SCAN+rVV10", "program": "dft", "energy_above_hull_meV_per_atom": 0, "magnetic_order": "none"}, "run_times": {"this_property": ["The learned potential PET-OMat, first guess at the structure, which DFT may not use (28 atoms): 10 s on 4 vCPUs (AMD EPYC).", "The learned potential PET-OMat, screening and relaxations of candidate slabs, 3 runs (at most 128 atoms): from 55 s (1 face) to 7.2 min (13 faces) on 16 vCPUs (AMD EPYC), summing to 11 min.", "r²SCAN+rVV10 relaxation in a fixed cell, 6 runs (cell with vacuum): from 33 s (28 atoms, 10 k-points, 5 steps) to 3.3 min (56 atoms, 10 k-points, 7 steps) on 16 vCPUs (Intel Xeon), summing to 11 min.", "r²SCAN+rVV10 single point, 9 runs: from 22 s (28 atoms, 36 k-points) to 3.7 min (84 atoms, 12 k-points, cell with vacuum) on 16 vCPUs (Intel Xeon), summing to 13 min.", "r²SCAN+rVV10 single point, 4 runs (28 atoms): from 30 s (4 k-points, cell with vacuum) to 67 s (24 k-points) on 4 vCPUs (Intel Xeon), summing to 3.3 min.", "r²SCAN+rVV10 single point with band energies, 4 runs: from 16 s (28 atoms, 24 k-points, bands at 1 k-point) to 5.8 min (84 atoms, 12 k-points, bands at 15 k-points, cell with vacuum) on 16 vCPUs (Intel Xeon), summing to 12 min.", "r²SCAN+rVV10 single point with band energies (28 atoms, 12 k-points, bands at 1 k-point): 42 s on 4 vCPUs (Intel Xeon).", "HSE06 single point with band energies (28 atoms, 12 k-points, bands at 1 k-point): 58 s on 32 vCPUs (Intel Xeon).", "HSE06 single point, 3 runs (4 k-points, cell with vacuum): from 1.7 min (28 atoms) to 2.8 min (56 atoms) on 16 vCPUs (Intel Xeon), summing to 6.9 min.", "Together these used 15 vCPU-hours.", "These runs were for 3 cuts of its faces together."]}}